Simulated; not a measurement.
{"formula": "Mn7V5O16", "space_group": "P2_1/c", "property": "Bader charges", "method": {"name": "r²SCAN+U (U = 1.7 eV on Mn and 1 eV on V), with Bader's analysis of the density", "program": "our DFT code", "known_error": "In our tests on over 100 crystals, our DFT code's and VASP's mean charges of an element differed by 0.01 e in the median, and by about 0.3 e at most, in perchlorates, where our DFT code's match a calculation with all the electrons."}, "notes": ["Sites are numbered by element in the order of the structure's list, and are given only where an element's atoms differ by 0.05 e or more.", "A Bader charge is not an oxidation state: in a salt it's usually smaller, and in an alloy it also counts how the atoms share the space.", "Our own script averages the atoms' charges, and gives any maximum of the density on a bond between two like atoms of a non-metal or metalloid to those atoms.", "The remaining notes are on the crystal's structure and ground state.", "The crystal's structure is within 0.1 Å of space group Pnnm.", "In our tests on oxides, the gap in r²SCAN with a U missed measured ones by 0.5 eV on average, and was about as often too wide as too narrow.", "r²SCAN+U can choose the wrong magnetic order, or give one to a crystal that really has none.", "With a U, an order of the d orbitals can distort a crystal far more than it really does."], "structure": {"cell": {"a": 5.964, "b": 11.833, "c": 10.667, "beta": 123.81}, "sites": [["Mn", "2a", 0, 0, 0], ["Mn", "4e", 0.0051, 0.2491, 0.0022], ["Mn", "4e", 0.3819, 0.6279, 0.8817], ["Mn", "4e", 0.3827, 0.1244, 0.8813], ["V", "2c", 0, 0, 0.5], ["V", "4e", 0.0091, 0.1246, 0.2544], ["V", "4e", 0.4935, 0.6243, 0.2454], ["O", "4e", 0.2022, 0.6223, 0.4841], ["O", "4e", 0.2091, 0.1315, 0.4843], ["O", "4e", 0.2278, 0.5082, 0.2302], ["O", "4e", 0.23, 0.6277, 0.0119], ["O", "4e", 0.2444, 0.1233, 0.0209], ["O", "4e", 0.2445, 0.7338, 0.248], ["O", "4e", 0.2545, 0.0122, 0.2516], ["O", "4e", 0.2537, 0.236, 0.2503]], "relaxed_in": "r²SCAN+U (U = 1.7 eV on Mn and 1 eV on V)", "starting_structure": "a calculated one from the Materials Project"}, "values": {"mean_charges_e": {"Mn": 1.63, "V": 1.95, "O": -1.32}, "charges_of_unlike_sites_e": {"Mn1": 1.78, "Mn2": 1.78, "Mn3": 1.51, "Mn4": 1.52, "O1": -1.3, "O2": -1.3, "O3": -1.34, "O4": -1.31, "O5": -1.29, "O6": -1.34, "O7": -1.34, "O8": -1.33}, "mean_basin_volumes_Å3": {"Mn": 10.3, "V": 7.9, "O": 12.6}}, "ground_state": {"method": "r²SCAN+U", "program": "our DFT code", "energy_above_hull_meV_per_atom": 12, "magnetic_order": "antiferromagnetic"}, "notes_on_the_results": {"notes": ["The remaining notes are on the crystal's structure and ground state.", "The crystal's relaxation began in space group Pnnm with 56 atoms in the primitive cell, and didn't keep that symmetry.", "Against the structure on which the magnetic orders were first compared, the lowest one's relaxation shifts atoms by up to 0.08 Å."]}, "run_times": {"this_property": ["Our DFT code, r²SCAN+U single point with Bader charges (56 atoms, 80 k-points, spin-polarised): 15 min on 16 vCPUs (Intel Xeon)."]}}